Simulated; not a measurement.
{"formula": "Mg30FeAlO32", "space_group": "P4/mmm", "property": "band gap and magnetic moments under pressure", "method": {"name": "r²SCAN+U (U = 2.5 eV on Fe), from cells of slightly less and more volume with the shape and atoms relaxed, at 0 K", "program": "dft", "known_error": "In our tests of r²SCAN on nine mostly stiff crystals without moments, the gap's dE/d ln V was on average 1.0 eV from the measured one and its dE/dP 7 meV per GPa, though a soft crystal's error per GPa can be many times that, and those tests say nothing of a magnet's slopes."}, "notes": ["The remaining notes are on the crystal's structure and ground state.", "In our tests on oxides, the gap in r²SCAN with a U missed measured ones by 0.5 eV on average, and was about as often too wide as too narrow.", "r²SCAN+U can choose the wrong magnetic order, or give one to a crystal that really has none."], "caution": "The crystal's structure or ground state is in some doubt; see the notes after the results.", "structure": {"cell": {"a": 8.403, "c": 8.424}, "sites": [["Mg", "1a", 0, 0, 0], ["Mg", "1b", 0, 0, 0.5], ["Mg", "2e", 0, 0.5, 0.5], ["Mg", "2f", 0, 0.5, 0], ["Mg", "4j", 0.2511, 0.2511, 0], ["Mg", "4k", 0.25, 0.25, 0.5], ["Mg", "8s", 0.2504, 0, 0.2491], ["Mg", "8t", 0.2518, 0.5, 0.2467], ["Fe", "1c", 0.5, 0.5, 0], ["Al", "1d", 0.5, 0.5, 0.5], ["O", "2g", 0, 0, 0.2515], ["O", "2h", 0.5, 0.5, 0.2802], ["O", "4i", 0, 0.5, 0.2542], ["O", "4l", 0.2488, 0, 0], ["O", "4m", 0.2515, 0, 0.5], ["O", "4n", 0.2391, 0.5, 0], ["O", "4o", 0.2611, 0.5, 0.5], ["O", "8r", 0.2505, 0.2505, 0.2504]], "relaxed_in": "r²SCAN+U (U = 2.5 eV on Fe)", "starting_structure": "a calculated one from the Materials Project"}, "values": {"gap_slope_with_pressure_meV_per_GPa": 45.0, "gap_slope_with_log_volume_eV": -7.53, "least_direct_gap_slope_with_log_volume_eV": null, "log_moment_slope_with_log_volume": null, "hydrostatic_bulk_modulus_GPa": 167}, "ground_state": {"method": "r²SCAN+U", "program": "dft", "energy_above_hull_meV_per_atom": 40, "band_gap_eV": 1.41, "magnetic_order": "ferromagnetic", "kind_of_order_is_decided_in_this_method": false}, "notes_on_the_results": {"notes": ["With 2% less and more volume (steps of 0.02 in ln V), and the shape and atoms relaxed, in the same magnetic order, the pressure changes by +3.49 and −3.21 GPa, which is a bulk modulus of 167 GPa. Each 1% of volume changes a by 0.33% and c by 0.34%.", "The r²SCAN+U gap changes by +153 meV when squeezed and by −148 meV when stretched, so dE/d ln V is −7.53 eV and dE/dP is 45.0 meV per GPa.", "The least direct gap is given no slope, since the cell folds the bands of a smaller one.", "The moments are too weak for a slope, at 0.048 μB per atom. From the squeezed cell to the stretched one, the integral of the spin density's size is 0.049, 0.048 and 0.048 μB per atom.", "The remaining notes are on the crystal's structure and ground state.", "The lowest calculated mixture of competing phases rests on the fitted energy of Fe, with which that metal's compounds are usually off by 0.1 eV for each of its atoms, and seldom by over 0.3. Alloys and other metal-rich compounds of Fe are left out in r²SCAN+U, and one of them might lower the mixture.", "The magnetic order is undecided, since the lowest states are too close to rank with confidence. The spins lie 8.4 Å or more apart and hardly couple, so they would be paramagnetic at all but the lowest temperatures."]}, "run_times": {"this_property": ["r²SCAN+U relaxation in a fixed cell, 7 runs (64 atoms, 96 k-points, spin-polarised): from 68 s (1 step) to 9.6 min (4 steps) on 16 vCPUs, summing to 39 min.", "r²SCAN+U single point with band energies, 3 runs (64 atoms, 96 k-points, spin-polarised): from 47 s (bands at 14 k-points) to 63 s (bands at 24 k-points) on 16 vCPUs (AMD EPYC), summing to 2.7 min.", "Together these used 11 vCPU-hours."]}}